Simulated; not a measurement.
{"formula": "NaF", "space_group": "Fm-3m", "property": "refractive index and optical absorption", "method": {"name": "r²SCAN by independent particles, moved to HSE06's gap, without excitons, local fields, phonons or spin–orbit coupling", "program": "dft", "known_error": "In our tests on 54 crystals with direct gaps over 1.2 eV, it missed the refractive index measured below the gap by 3% on average, while Abbe numbers were about a quarter too high, and absorption near the edge was often only half the measured."}, "notes": ["The onsets rest on HSE06's gap, which is too narrow in such halides, and leave out excitons, which lower a real edge and so take back part of that error. In our tests on five, that gap lay from 1.5 eV under the measured edge of absorption to 0.3 above it.", "The remaining notes are on the crystal's structure and ground state.", "The gap of a halide in r²SCAN is typically 25 to 35% too narrow, by our tests."], "values": {"refractive_index_at_long_wavelengths": 1.33, "electronic_permittivity": 1.76, "refractive_index_at_589_nm": 1.33, "abbe_number": 100, "onset_of_direct_absorption_at_1_per_μm_eV": 8.64, "onset_above_band_gap_eV": 0.0, "onset_of_direct_absorption_at_10_per_μm_eV": 8.99, "direct_absorption_at_589_nm_per_μm": 0, "efficiency_of_an_ideal_solar_cell_0.5_μm_thick_by_direct_absorption_percent": 0.0}, "measured": ["The measured optical gap is 10.71 eV, at an unstated temperature, taken here to be of the form with space group Fm-3m (quoted by Sharma and Sierka, Journal of Chemical Theory and Computation, 2024).", "The measured electronic permittivity is 1.74 (quoted by Schmidt et al., arXiv:cond-mat/0411009, 2004).", "The measured refractive index is 1.326, for light of 589 nm (quoted by Swanson and Tatge, 1953).", "A measured optical gap includes the effect of vibrations, which usually narrow it, by as much as 1 eV in the widest gaps. The exciton's binding lowers it too, and only some calculations include that. It can lie above a calculated one where the gap is indirect or forbidden, or where it is read from a Tauc plot, which depends on the kind of transition that is assumed.", "An index that is measured with visible or near-infrared light lies above its long-wavelength limit, and the more so the nearer the light is to the gap.", "Measured: electronic permittivity 1.74.", "Measured: electronic permittivity 1.7 (from n squared).", "Measured: electronic permittivity 1.75.", "Measured: refractive index 1.327 (villiaumite, at 589 nm).", "Measured: refractive index 1.326 (single crystal, average index).", "Measured: refractive index 1.319 (at 1480 nm)."], "structure": {"cell": {"a": 4.594}, "sites": [["Na", "4a", 0, 0, 0], ["F", "4b", 0.5, 0.5, 0.5]], "relaxed_in": "r²SCAN", "starting_structure": "a measured one from the Crystallography Open Database"}, "ground_state": {"method": "r²SCAN", "program": "dft", "energy_above_hull_meV_per_atom": 0, "magnetic_order": "none"}, "notes_on_the_results": {"notes": ["Every transition is moved up by 1.35 eV, which makes the least direct gap 8.64 eV, as in HSE06. That is also its band gap.", "The transition across r²SCAN's least direct gap, at Γ, is allowed: its Kane energy 2|p|²/m is 6.67 eV, as a mean over polarisations. That is summed over the 3 transitions within about 0.03 eV of the lowest.", "Up to 16 eV, the mean ε₂, smoothed, has a peak of 1.1 at 13.5 eV."]}, "run_times": {"this_property": ["HSE06 single point (2 atoms, 6×6×6 k-mesh): 3 s on 16 vCPUs (AMD EPYC 9R45).", "r²SCAN single point with independent-particle optics, 2 runs (2 atoms, 9×9×9 k-mesh): 2 s (1 k-point for the optics, 6 empty bands) and 3 s (8 empty bands) on 4 vCPUs (AMD EPYC).", "Together these used 68 vCPU-seconds."]}}